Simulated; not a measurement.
{"formula": "Pd7CuP2", "space_group": "I4/mmm", "property": "optical response and colour of a metal", "method": {"name": "r²SCAN", "program": "dft", "known_error": "In our tests on 21 metals, its reflectance near 633 nm missed the measured one by 4 percentage points in the median, but by 19 to 28 in copper, TiN and AuAl₂, and in an earlier test by 38 in VN."}, "notes": ["The spectrum is that of independent particles, without local fields or spin–orbit coupling. The free electrons' damping isn't calculated, but taken as 0.1 eV. The transitions between bands are smeared by 0.1 eV, and their lifetimes, which would smooth peaks and dips, are left out.", "A reflectance is a flat surface's at normal incidence, and the colour is that of its mirror reflection in daylight. They and ε are means over polarisations. The film is free-standing and has that mean ε, and the sunlight is AM1.5G. The sphere is far smaller than the wavelength, and a value for a range is a mean over photon energy.", "The lowest plasmon is taken as the first energy at which ε₁ rises through zero with an ε₂ under 2, or under 5 if that zero is sharp."], "values": {"unscreened_plasma_energy_of_free_electrons_eV": 4.55, "least_unscreened_plasma_energy_over_polarisations_eV": 4.38, "polarisation_of_plasmon_and_onset": "none, as they are those of the mean ε", "lowest_plasmon_eV": null, "interband_onset_eV": null, "reflectance_percent": {"450 nm": 51, "550 nm": 50, "633 nm": 53, "650 nm": 54}, "permittivity_at_633_nm": {"ε1": -2.9, "ε2": 15}, "interband_ε2": {"0.5 eV": 74, "0.75 eV": 42, "1 eV": 36, "1.25 eV": 28, "1.5 eV": 17, "2 eV": 15, "3 eV": 12, "5 eV": 5.8}, "plasmonic_quality_−ε1/ε2_at_633_nm": 0.19, "colour_CIELAB": {"L*": 76, "a*": 4, "b*": 0, "C*": 4}, "sunlight_absorbed_by_an_opaque_piece_percent": 38, "daylight_through_a_10_nm_film_percent": 30, "width_of_hyperbolic_range_eV": 0.0, "absorption_of_a_small_sphere_in_water_um2_per_um3": {"400 to 700 nm": 18, "700 to 1350 nm": 5.9}, "mean_interband_ε2_from_800_to_2500_nm": 36}, "structure": {"cell": {"a": 3.92, "c": 19.231}, "sites": [["Pd", "2a", 0, 0, 0], ["Pd", "4d", 0, 0.5, 0.25], ["Pd", "8g", 0, 0.5, 0.1016], ["Cu", "2b", 0, 0, 0.5], ["P", "4e", 0, 0, 0.1696]], "relaxed_in": "r²SCAN", "starting_structure": "a calculated one from the Alexandria database"}, "ground_state": {"method": "r²SCAN", "program": "dft", "energy_above_hull_meV_per_atom": 53, "magnetic_order": "none"}, "notes_on_the_results": {"notes": ["The free electrons' plasma energy is 4.55 eV (4.4 across c and 4.9 along c). The mean ε₁ first rises through zero at 2.42 eV, but with an ε₂ of 14 that is too damped to count as a plasmon. The mean ε has no plasmon up to 24 eV.", "The mean ε₂ of the transitions between bands is already over 1 at 0.3 eV, the lowest energy that is looked at, so no onset is given.", "At 633 nm, depending on the polarisation, it reflects 55% across c and 51% along c, a contrast of 4 points.", "The absorption of a small sphere of it in water has no strong, clear peak between 0.5 and 5 eV, but rises to 78 μm² per μm³ by 5 eV. The sphere's plasmon needs ε₁ near −3.5 and a small ε₂.", "From 5.80 eV to 6.48 eV, ε₁ is negative for one polarisation and positive for another, and that is the widest of several such stretches. But to count as hyperbolic it has to be larger in size than ε₂ in both, and no such range is 0.05 eV wide. Within that stretch it comes nearest at 6.00 eV, where ε is 0.47 + 4.2i across c and −1.1 + 4.4i along c."]}, "run_times": {"this_property": ["r²SCAN single point with independent-particle optics (10 atoms, 512 k-points, 160 bands, k·p interpolation between the k-points): 2.3 min on 4 vCPUs (AMD EPYC)."]}}